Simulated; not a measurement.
{"reaction": "Ga(nPr)Cl2 → GaHCl2 + propene", "what": "β-Hydride elimination from nPr in dichloro(propyl)gallium, in the gas", "ligands": {"nPr": "propyl"}, "about": "Each species is calculated as one uncharged molecule in vacuum, in its lowest form found, whatever its form in a real solid, liquid or vapour. Molecules are chosen to fill series, and some have never been made.", "series": ["β-Hydride elimination from nPr in M(nPr)Cl2, in the gas", "β-Hydride elimination from X in GaCl2X, in the gas", "β-Hydride elimination from nPr in Ga(nPr)Z2, in the gas"], "method": {"program": "The DFT code, in Gaussian basis sets, with all electrons and scalar relativity (X2C).", "structures": "Shapes, conformers and spins were searched with the learned potential OrbMol-v2. The lowest few of each spin were then relaxed in PBE0-D3(BJ), which also gave the harmonic vibrations. That used x2c-TZVPPall on C and H, and the energies' basis on other atoms.", "energies": "Single points on those structures, each with a search for lower electronic states, in x2c-TZVPPall (quadruple zeta from K on) with added diffuse functions, and with no counterpoise correction. Open shells are unrestricted, and so is a singlet where that lowers it. Each species has the spin that is lowest in ωB97M-V, which is the main method. ωB97M(2) is a double hybrid.", "CCSD(T)": "On restricted Hartree–Fock orbitals, in x2c-TZVPPall, plus MP2's change on going to x2c-QZVPPall with added diffuse functions. Hf to Hg instead have cc-pwCVTZ-PP and cc-pwCVQZ-PP, with core potentials. The valence is correlated, with any shells just under it, and the rest is frozen. It isn't extrapolated to a complete basis.", "thermal_terms": "An ideal gas at 1 bar, of rigid rotors with PBE0-D3(BJ)'s unscaled harmonic vibrations. The entropy of modes under about 100 cm⁻¹ is damped by Grimme's formula. Only one conformer counts, so entropies and free energies of floppy molecules are rough. All the methods share these terms, and the spin–orbit shift.", "charges_and_bond_orders": "Intrinsic charges and spin populations come from the DFT code's own form of intrinsic atomic orbitals, and bond orders are Wiberg–Mayer indices in similar orbitals.", "spin_orbit_coupling": "Only degenerate radicals' first-order lowering is counted, from their PBE0 orbitals, or for a free atom from the DFT code's built-in PBE atom."}, "check_against_measurements": "This kind of step is unchecked, as the check had no such case. On 16 measured enthalpies of reductive elimination (of H2, CH4, SiH4 or a halogen, mostly from groups 13 and 14), ωB97M-V is off by a mean of 11 kJ/mol (3.7%), and passes the marks that were set beforehand.", "check_of_the_search": "Of 139 random reactions that were searched again, with 2.5 times the effort and other random starts, 0 of 263 species and 2 of 32 saddles came out over 4 kJ/mol lower. The largest fall in a barrier was 41 kJ/mol (13%). The reaction enthalpies moved by a mean of 0.1 kJ/mol (0.04%). That leaves out 1 whose repeat hadn't ended.", "products_less_reactants": {"enthalpy_at_298_K_kJ_per_mol": {"ωB97M-V": 116.6, "PBE0-D3(BJ)": 128.9, "r²SCAN-D4": 120.3, "ωB97M(2)": 119.6, "CCSD(T)": 117.8}, "agreement": "The 5 values agree on its sign. They span 12 kJ/mol, or 11% of ωB97M-V's.", "its_parts_kJ_per_mol": {"ωB97M-V electronic energy": 134.1, "spin–orbit shift": 0.0, "PBE0-D3(BJ) zero-point energy": -18.6, "heating to 298 K": 1.1}, "PBE0-D3(BJ)_entropy_at_298_K_J_per_mol_K": 158, "ωB97M-V_Gibbs_energy_at_1_bar_kJ_per_mol": {"298 K": 69, "500 K": 35, "700 K": 0}, "D3(BJ)_dispersion's_part_of_PBE0's_value_kJ_per_mol": 11.3}, "barrier": {"path": "One step, in the reactant's spin, in which a hydrogen moves from the ligand's β carbon to the centre, through a four-membered ring. No other mechanism was searched, and one may be faster.", "search": "It's the lowest found in 16 tries with the learned potential OrbMol-v2, refined in PBE0-D3(BJ). It was followed downhill to both sides in PBE0-D3(BJ) too.", "check_against_measurements": "A check on 9 measured activation energies (of β-hydride elimination from alkyls of B, Al and Ga, and of the decay of SiH4, Si2H6 and GeH4) missed its marks, as only 5 gave a saddle in PBE0. With ωB97M-V added for such saddles, 9 of the same cases give one, and ωB97M-V is off by a mean of 10 kJ/mol (6.3%), and most on Si2H6, whose saddle lies under its products. Its changes between like molecules are 83% off, and too few are clear for a verdict.", "from_the_separate_reactants_to_the_saddle_without_tunnelling": {"enthalpy_at_298_K_kJ_per_mol": {"ωB97M-V": 177.5, "PBE0-D3(BJ)": 173.5, "r²SCAN-D4": 163.3, "ωB97M(2)": 178.9, "CCSD(T)": 178.3}, "agreement": "The 5 values agree on its sign. They span 16 kJ/mol, or 9% of ωB97M-V's.", "its_parts_kJ_per_mol": {"ωB97M-V electronic energy": 192.9, "spin–orbit shift": 0.0, "PBE0-D3(BJ) zero-point energy": -13.7, "heating to 298 K": -1.7}, "PBE0-D3(BJ)_entropy_at_298_K_J_per_mol_K": -16, "ωB97M-V_Gibbs_energy_at_1_bar_kJ_per_mol": {"298 K": 182, "500 K": 185, "700 K": 186}, "D3(BJ)_dispersion's_part_of_PBE0's_value_kJ_per_mol": -1.7}, "saddle_in_PBE0-D3(BJ)": {"imaginary_wavenumber_cm⁻¹": 784, "breaking": [{"bond": "C–H", "length_Å": 1.703, "order": 0.3}, {"bond": "Ga–C", "length_Å": 2.061, "order": 0.55}], "forming": [{"bond": "Ga–H", "length_Å": 1.661, "order": 0.52}], "moving_hydrogen's_intrinsic_charge_e": -0.11, "centre's_intrinsic_charge_e": 0.72, "atoms_Å": "Ga 0.000 0.000 0.000; C 1.669 -2.700 -0.485; C 0.315 -2.119 -0.707; C -0.597 -1.938 0.372; H 2.114 -2.323 0.436; H 2.344 -2.512 -1.317; H 1.538 -3.782 -0.374; H 0.901 -0.616 -1.252; H -0.104 -2.239 -1.701; H -1.655 -2.032 0.165; H -0.260 -2.226 1.360; Cl 1.361 0.696 1.501; Cl -1.558 1.233 -0.784"}}, "rates": {"method": "Transition-state theory for this one path, with no tunnelling or recrossing. It's capped where the step or its reverse would outrun the collisions of hard spheres 5 Å across. It's the forward rate alone, in the high-pressure limit, so a small molecule at a reactor's pressure can be far slower, and a surface far faster. The rates aren't checked against measurements, and an error of 10 kJ/mol changes one 8-fold at 300 °C. The methods share their entropies, whose error can be tenfold too, and isn't in the spread.", "200 °C": {"log10_of_the_rate_per_s": {"ωB97M-V": -7.4, "PBE0-D3(BJ)": -6.9, "r²SCAN-D4": -5.8, "ωB97M(2)": -7.5, "CCSD(T)": -7.4}, "spread_across_methods_in_powers_of_ten": 1.7, "in_ωB97M-V": {"set_by": "the saddle", "ΔH_kJ_per_mol": 177, "log10_of_the_prefactor_of_exp(−ΔH/RT)_per_s": 12.2}}, "300 °C": {"log10_of_the_rate_per_s": {"ωB97M-V": -3.8, "PBE0-D3(BJ)": -3.4, "r²SCAN-D4": -2.5, "ωB97M(2)": -3.9, "CCSD(T)": -3.9}, "spread_across_methods_in_powers_of_ten": 1.4, "in_ωB97M-V": {"set_by": "the saddle", "ΔH_kJ_per_mol": 177, "log10_of_the_prefactor_of_exp(−ΔH/RT)_per_s": 12.4}}, "400 °C": {"log10_of_the_rate_per_s": {"ωB97M-V": -1.3, "PBE0-D3(BJ)": -1.0, "r²SCAN-D4": -0.2, "ωB97M(2)": -1.4, "CCSD(T)": -1.3}, "spread_across_methods_in_powers_of_ten": 1.2, "in_ωB97M-V": {"set_by": "the saddle", "ΔH_kJ_per_mol": 177, "log10_of_the_prefactor_of_exp(−ΔH/RT)_per_s": 12.5}}}, "species": [{"species": "Ga(nPr)Cl2", "name": "dichloro(propyl)gallium", "formula": "C3H7Cl2Ga", "spin": "singlet", "starts_relaxed": {"by the learned potential": 32, "by DFT, until clearly higher": 2}, "in_PBE0-D3(BJ)": {"bonds_to_the_centre": [{"ligand": "nPr", "count": 1, "distances_Å": {"Ga–C": 1.945}, "bond_order": 0.88, "relaxed_force_constant_N_per_m": 234, "ligand's_intrinsic_charge_e": -0.19}, {"ligand": "Cl", "count": 2, "distances_Å": {"Ga–Cl": 2.138}, "bond_order": 0.96, "relaxed_force_constant_N_per_m": 230, "ligand's_intrinsic_charge_e": -0.33}], "angles_degrees": {"C–Ga–Cl": [122, 125], "Cl–Ga–Cl": [114]}, "centre's_charge_e": {"intrinsic": 0.83, "Bader": 1.46}, "dipole_moment_D": 3.33, "highest_filled_level_eV": -8.38, "orbital_gap_eV": 7.24, "zero_point_energy_kJ_per_mol": 252.6, "entropy_at_298_K_J_per_mol_K": 406, "strongest_harmonic_infrared_bands_[cm⁻¹,km/mol]": [[426, 103], [578, 23], [3040, 32], [3101, 31], [3128, 23]], "atoms_Å": "Ga 0.000 0.000 0.000; C -0.552 1.730 -2.770; C 0.094 2.423 -1.583; C -0.404 1.887 -0.248; H -0.214 2.155 -3.716; H -1.640 1.815 -2.732; H -0.300 0.664 -2.791; H -0.111 3.497 -1.632; H 1.181 2.316 -1.644; H -1.486 2.000 -0.145; H 0.053 2.413 0.596; Cl 1.778 -0.885 -0.791; Cl -1.220 -1.363 1.096"}}, {"species": "GaHCl2", "name": "dichlorohydridogallium", "formula": "HCl2Ga", "spin": "singlet", "starts_relaxed": {"by the learned potential": 16, "by DFT, until clearly higher": 3}, "in_PBE0-D3(BJ)": {"bonds_to_the_centre": [{"ligand": "H", "count": 1, "distances_Å": {"Ga–H": 1.528}, "bond_order": 0.89, "relaxed_force_constant_N_per_m": 253, "ligand's_intrinsic_charge_e": -0.14}, {"ligand": "Cl", "count": 2, "distances_Å": {"Ga–Cl": 2.119}, "bond_order": 1.0, "relaxed_force_constant_N_per_m": 253, "ligand's_intrinsic_charge_e": -0.31}], "angles_degrees": {"Cl–Ga–Cl": [115], "Cl–Ga–H": [122]}, "centre's_charge_e": {"intrinsic": 0.76, "Bader": 1.45}, "dipole_moment_D": 1.77, "highest_filled_level_eV": -9.17, "orbital_gap_eV": 7.42, "zero_point_energy_kJ_per_mol": 24.7, "entropy_at_298_K_J_per_mol_K": 300, "strongest_harmonic_infrared_bands_[cm⁻¹,km/mol]": [[135, 7], [412, 23], [440, 158], [607, 68], [2084, 72]], "atoms_Å": "Ga 0.000 0.000 0.000; H 0.403 -0.931 -1.143; Cl -0.056 2.107 -0.217; Cl -0.547 -0.722 1.916"}}, {"species": "propene", "name": "propene", "formula": "C3H6", "smiles": "C=CC", "spin": "singlet"}], "run_times": ["search over shapes, conformers and spins, with the learned potential OrbMol-v2, 3 runs (4 to 13 atoms): 16 to 52 s each on 4 vCPUs (AMD EPYC).", "PBE0-D3(BJ) relaxations and vibrations, in the DFT code (13 atoms): 136 s on 8 vCPUs (AMD EPYC).", "single points in four functionals, with PBE0's charges and bond orders, in the DFT code, 2 runs (13 atoms): 84 to 113 s each on 8 vCPUs (AMD EPYC).", "PBE0-D3(BJ) relaxations and vibrations, in the DFT code, 2 runs (4 to 9 atoms): 12 to 82 s each on 4 vCPUs (AMD EPYC).", "single points in four functionals, with PBE0's charges and bond orders, in the DFT code, 2 runs (4 to 9 atoms): 27 to 36 s each on 4 vCPUs (AMD EPYC).", "CCSD(T) in a triple-zeta basis, and MP2 in a quadruple-zeta one, in the DFT code, 2 runs (13 atoms): 92 to 110 s each on 16 vCPUs (AMD EPYC).", "CCSD(T) in a triple-zeta basis, and MP2 in a quadruple-zeta one, in the DFT code, 2 runs (4 to 9 atoms): 7 to 11 s each on 8 vCPUs (AMD EPYC).", "search for the saddle point, with the learned potential OrbMol-v2 (13 atoms): 229 s on 4 vCPUs (Intel Xeon).", "PBE0-D3(BJ) saddle search and vibrations, in the DFT code (13 atoms): 325 s on 8 vCPUs (AMD EPYC)."]}